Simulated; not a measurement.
{"material": "amorphous SiO₂/largely crystalline HfO₂ with an oxide layer of Ta", "family": "dipole layers between amorphous silica and largely crystalline hafnia", "design": {"dopant": "Ta", "codopant": null, "share": 50}, "added_cations_1e14_per_cm2": {"Ta": 7.26}, "method": "Learned potentials made this structure. NEP89 quenched the two films, and PET-MAD relaxed them, and then, with every mass set to 25 u, melted the middle of the stack at 5000 K, held it at 3200 K for 4.5 ps, cooled it to 1400 K in 9 ps and then to 100 K, and relaxed it. r²SCAN at 500 eV (PAW, Γ point, dipole correction) then relaxed it for up to 12 steps, towards 0.12 eV/Å. Atoms tagged 0 stayed where the potentials put them, and those tagged 2 moved as one body. The undoped stacks' and crystalline oxides' values were calculated beforehand in the DFT code, with the same PAW files. A threshold shift is the vacuum step of a blank, which is the same stack with a layer of HfO₂, less this stack's.", "check_against_measurements": "This method missed its check: for six elements, differences between mean shifts were 0.32 V off, where 0.25 was allowed and predicting no change gives 0.44. That supports a large change's direction, and not its size. The other quantities are unchecked.", "limits": "There is no silicon channel, gate metal or fixed charge, and the layer was put at the interface by hand. The potentials have no explicit long-range electrostatics. PET-MAD's energies favour large dipoles more than r²SCAN's do, so it probably exaggerates differences between layers. The slab's free faces can set its gap. The melt's height is fixed by an assumed volume for each oxide, which the added thickness mostly repeats.", "note": "This is one small glass. Its step scatters from glass to glass by 0.6 to 1.2 V, depending on the layer, so only the mean of many is a prediction. A state's shares are as the DFT code divides it among the atoms, and another division would give other shares.", "zero_of_the_shifts": "The blank only adds HfO₂ to HfO₂, which should shift nothing, yet its vacuum step lies 0.26 ± 0.05 V from that of the stack with no layer, for an unknown cause. So the zero of these shifts is unsure by about that much, and those from the blank were mostly more negative than the measured ones. This layer's mean shift is negative from the blank and positive from the stack with no layer, so the calculation doesn't show which way it moves a threshold.", "threshold_shift_of_all_cells_V": {"mean": -0.119, "standard_error": 0.067, "cells": 127, "mean_from_the_stack_with_no_layer": 0.142}, "r2SCAN": {"vacuum_step_hafnia_less_silica_eV": -1.705, "slab_gap_eV": 3.949, "highest_filled_state_shares": {"O": 0.94, "Si": 0.0, "Hf": 0.05, "Ta": 0.01}, "lowest_empty_state_shares": {"O": 0.33, "Si": 0.01, "Hf": 0.02, "Ta": 0.63}, "threshold_shift_V": 0.185, "largest_force_left_eV_per_angstrom": 0.089, "dopants": {"Ta": {"effective_coordination_number": 5.06, "oxygen_bond_angstrom": 1.944, "share_of_its_oxygens_on_Si": 0.19, "share_of_its_oxygens_on_Hf": 0.66}}, "Si_O_Si_bridges": 45, "oxygens_on_one_Si": 6, "O_O_bonds": 0}, "structure_from_the_learned_potentials": {"cell_angstrom": [10.5, 10.5, 30.0], "elements": "O Si O Si O O O Si O O Si Si O O Si Si O Si O Si O O O O O O Si O O Si Si O Si O O O O O O O O O Si O Si Si Si Si O O O O O O O O Si Si O O O O Si Si O O Si O O O O Si O O Hf O Hf O O O O O O O Hf Hf O Hf O O O O O O O O O O O Hf O Hf O O O Hf Hf O Hf O Hf O O O O Hf O O O O O Hf Hf Hf O Hf O Hf O O O O O Hf Hf O Hf Hf Hf O Hf O Hf O Ta O O O O O O Ta O O O O O O O Ta Ta O O O Ta Ta O Ta Ta O O O", "tags": "1001101011100111000101100011100111001000000110010111100010001011001111101211211111111112221221112222222121112221222121212221111122212112222111221111111111111111111111111111", "positions_angstrom": [[3.295, 5.66, 15.056], [8.084, 5.656, 6.731], [2.458, 1.23, 7.927], [8.984, 1.909, 13.629], [4.12, 6.209, 10.077], [4.621, 7.228, 5.636], [2.252, 3.05, 10.049], [8.967, 0.831, 7.315], [3.816, 7.695, 12.266], [5.755, 8.493, 10.809], [2.323, 1.808, 11.133], [7.81, 8.662, 6.932], [7.625, 8.585, 8.565], [8.21, 6.887, 10.611], [3.162, 6.535, 11.352], [6.67, 9.276, 9.733], [8.011, 5.58, 8.359], [2.859, 3.557, 5.898], [8.404, 7.239, 6.404], [7.941, 6.894, 12.217], [5.014, 1.647, 7.373], [8.503, 8.358, 12.677], [9.095, 2.838, 12.307], [6.356, 9.006, 6.3], [0.539, 3.223, 8.095], [4.599, 8.04, 8.099], [5.407, 2.127, 11.408], [9.296, 4.554, 10.422], [6.387, 6.865, 12.667], [5.016, 5.669, 6.05], [3.93, 6.607, 8.525], [5.989, 1.262, 12.707], [1.226, 7.395, 9.328], [2.962, 5.303, 12.323], [9.648, 1.973, 6.366], [4.716, 5.544, 7.628], [1.484, 0.708, 10.319], [10.43, 6.488, 9.083], [6.643, 5.344, 5.966], [5.637, 10.237, 8.889], [2.336, 6.854, 8.283], [2.965, 3.714, 7.509], [6.07, 1.26, 8.52], [5.733, 3.523, 12.288], [5.361, 8.086, 12.338], [10.417, 3.417, 6.577], [4.815, 8.59, 6.57], [8.696, 9.808, 11.944], [9.85, 0.458, 8.609], [10.064, 9.818, 11.118], [7.658, 2.576, 14.344], [0.476, 4.56, 12.511], [1.743, 7.101, 10.826], [3.967, 4.629, 5.303], [7.546, 1.38, 7.873], [0.984, 8.976, 9.175], [6.162, 2.628, 13.644], [3.644, 0.997, 6.785], [3.87, 9.921, 6.355], [9.304, 4.615, 6.346], [3.911, 1.556, 11.242], [1.226, 3.705, 5.594], [9.001, 5.904, 9.582], [9.469, 4.374, 12.01], [8.76, 9.914, 6.527], [3.258, 1.998, 5.538], [0.294, 10.292, 9.763], [7.604, 10.129, 10.77], [6.046, 2.136, 9.912], [8.616, 5.537, 12.796], [2.583, 3.476, 14.24], [2.073, 2.758, 8.462], [8.503, 6.413, 16.485], [3.179, 9.017, 22.875], [6.626, 1.904, 16.835], [10.392, 6.81, 18.576], [1.426, 7.903, 23.161], [2.411, 4.857, 20.12], [1.328, 10.218, 14.162], [3.226, 4.913, 17.53], [10.012, 1.744, 18.879], [5.145, 0.283, 17.461], [4.768, 2.388, 20.915], [1.143, 7.179, 13.803], [3.29, 0.728, 20.574], [3.201, 6.606, 20.518], [5.134, 8.438, 16.639], [10.177, 10.49, 24.264], [8.426, 4.088, 24.69], [4.924, 4.087, 24.697], [5.229, 10.311, 20.28], [8.428, 1.282, 24.639], [1.429, 9.342, 24.688], [9.832, 4.653, 20.386], [10.137, 9.707, 18.965], [4.962, 5.269, 20.217], [10.176, 9.017, 22.874], [8.425, 9.339, 24.69], [4.926, 6.53, 24.64], [3.178, 5.237, 24.266], [10.174, 1.24, 22.679], [3.179, 10.486, 24.266], [1.424, 6.531, 24.633], [8.489, 2.383, 21.024], [1.422, 1.283, 24.636], [9.949, 0.598, 20.522], [10.172, 6.541, 20.499], [6.448, 7.413, 18.675], [6.677, 10.488, 24.266], [3.179, 3.768, 22.875], [8.425, 2.652, 23.164], [3.082, 8.623, 15.428], [6.673, 3.768, 22.876], [3.178, 1.24, 22.684], [4.927, 9.338, 24.693], [3.186, 1.096, 17.452], [6.671, 6.491, 22.684], [8.413, 0.894, 16.873], [6.674, 9.019, 22.874], [1.402, 0.445, 20.974], [10.176, 6.49, 22.679], [8.425, 7.903, 23.163], [6.675, 5.236, 24.268], [4.974, 9.009, 18.71], [3.135, 10.057, 18.838], [3.555, 6.939, 16.675], [8.408, 7.372, 21.004], [6.582, 6.539, 20.496], [1.429, 4.089, 24.689], [3.178, 6.491, 22.682], [4.93, 1.281, 24.642], [7.459, 5.119, 19.225], [8.428, 6.528, 24.634], [3.877, 3.836, 19.298], [8.86, 3.433, 19.179], [10.178, 3.766, 22.874], [4.926, 7.9, 23.165], [1.428, 2.652, 23.162], [10.178, 5.237, 24.263], [1.445, 7.504, 21.031], [6.736, 1.156, 20.581], [5.292, 3.077, 14.955], [4.926, 2.65, 23.166], [6.675, 1.242, 22.682], [10.035, 0.081, 17.361], [9.998, 4.284, 17.694], [1.769, 1.806, 12.654], [8.746, 0.395, 13.138], [10.307, 2.003, 14.589], [5.376, 5.75, 16.538], [7.306, 3.885, 16.959], [3.717, 3.923, 15.894], [1.456, 7.124, 16.544], [6.317, 0.523, 15.294], [1.268, 0.584, 16.709], [2.312, 2.666, 16.337], [10.148, 9.089, 16.096], [7.047, 2.127, 18.851], [5.385, 9.103, 13.612], [1.679, 5.228, 13.787], [10.317, 5.907, 16.919], [3.601, 7.453, 18.664], [0.489, 5.063, 15.283], [3.534, 0.714, 15.269], [1.683, 1.586, 14.583], [4.928, 9.846, 15.293], [4.946, 7.748, 20.994], [7.016, 5.682, 17.396], [1.209, 8.551, 15.066], [4.636, 2.821, 17.431], [8.118, 10.296, 20.659], [2.784, 2.1, 19.196]]}, "structure_after_r2SCAN": {"cell_angstrom": [10.5, 10.5, 30.0], "elements": "O Si O Si O O O Si O O Si Si O O Si Si O Si O Si O O O O O O Si O O Si Si O Si O O O O O O O O O Si O Si Si Si Si O O O O O O O O Si Si O O O O Si Si O O Si O O O O Si O O Hf O Hf O O O O O O O Hf Hf O Hf O O O O O O O O O O O Hf O Hf O O O Hf Hf O Hf O Hf O O O O Hf O O O O O Hf Hf Hf O Hf O Hf O O O O O Hf Hf O Hf Hf Hf O Hf O Hf O Ta O O O O O O Ta O O O O O O O Ta Ta O O O Ta Ta O Ta Ta O O O", "tags": "1001101011100111000101100011100111001000000110010111100010001011001111101211211111111112221221112222222121112221222121212221111122212112222111221111111111111111111111111111", "positions_angstrom": [[3.344, 5.474, 14.965], [8.084, 5.656, 6.731], [2.458, 1.23, 7.927], [9.019, 1.818, 13.587], [4.132, 6.183, 10.058], [4.621, 7.228, 5.636], [2.268, 3.036, 10.048], [8.967, 0.831, 7.315], [3.836, 7.602, 12.264], [5.749, 8.416, 10.762], [2.334, 1.765, 11.094], [7.81, 8.662, 6.932], [7.625, 8.585, 8.565], [8.241, 6.848, 10.603], [3.165, 6.48, 11.324], [6.657, 9.254, 9.724], [8.011, 5.58, 8.359], [2.859, 3.557, 5.898], [8.404, 7.239, 6.404], [7.973, 6.815, 12.2], [5.014, 1.647, 7.373], [8.521, 8.28, 12.673], [9.125, 2.749, 12.266], [6.356, 9.006, 6.3], [0.539, 3.223, 8.095], [4.599, 8.04, 8.099], [5.412, 2.083, 11.381], [9.296, 4.493, 10.372], [6.41, 6.761, 12.614], [5.016, 5.669, 6.05], [3.93, 6.607, 8.525], [6.021, 1.169, 12.629], [1.226, 7.395, 9.327], [2.994, 5.198, 12.235], [9.648, 1.973, 6.366], [4.716, 5.544, 7.628], [1.462, 0.707, 10.277], [10.43, 6.488, 9.083], [6.643, 5.344, 5.966], [5.637, 10.237, 8.889], [2.336, 6.854, 8.283], [2.965, 3.714, 7.509], [6.07, 1.26, 8.52], [5.747, 3.45, 12.287], [5.385, 7.979, 12.283], [10.417, 3.417, 6.577], [4.815, 8.59, 6.57], [8.692, 9.731, 11.935], [9.85, 0.458, 8.609], [10.052, 9.775, 11.1], [7.692, 2.476, 14.3], [0.514, 4.448, 12.4], [1.754, 7.079, 10.818], [3.967, 4.629, 5.303], [7.546, 1.38, 7.873], [0.984, 8.976, 9.175], [6.202, 2.507, 13.593], [3.644, 0.997, 6.785], [3.87, 9.921, 6.355], [9.304, 4.615, 6.346], [3.92, 1.502, 11.204], [1.226, 3.705, 5.594], [9.017, 5.872, 9.571], [9.488, 4.287, 11.954], [8.76, 9.914, 6.527], [3.258, 1.998, 5.538], [0.277, 10.278, 9.755], [7.584, 10.074, 10.788], [6.052, 2.144, 9.896], [8.66, 5.454, 12.762], [2.626, 3.318, 14.157], [2.073, 2.758, 8.462], [8.517, 6.216, 16.333], [3.198, 8.764, 22.738], [6.646, 1.727, 16.721], [10.379, 6.612, 18.446], [1.445, 7.65, 23.023], [2.417, 4.632, 19.977], [1.342, 10.058, 14.061], [3.229, 4.708, 17.431], [10.041, 1.524, 18.735], [5.15, 0.052, 17.329], [4.793, 2.153, 20.797], [1.2, 7.015, 13.718], [3.308, 0.491, 20.441], [3.223, 6.365, 20.391], [5.186, 8.209, 16.53], [10.196, 10.237, 24.126], [8.445, 3.834, 24.552], [4.944, 3.834, 24.56], [5.253, 10.084, 20.156], [8.447, 1.028, 24.501], [1.448, 9.088, 24.55], [9.874, 4.416, 20.232], [10.124, 9.481, 18.826], [4.978, 5.028, 20.099], [10.195, 8.764, 22.737], [8.444, 9.086, 24.552], [4.945, 6.277, 24.502], [3.197, 4.984, 24.128], [10.193, 0.987, 22.542], [3.198, 10.233, 24.129], [1.443, 6.278, 24.495], [8.514, 2.159, 20.882], [1.442, 1.03, 24.499], [9.962, 0.375, 20.378], [10.197, 6.305, 20.366], [6.482, 7.185, 18.562], [6.696, 10.235, 24.128], [3.198, 3.514, 22.737], [8.444, 2.399, 23.026], [3.108, 8.482, 15.382], [6.692, 3.515, 22.739], [3.197, 0.987, 22.546], [4.946, 9.085, 24.556], [3.19, 0.874, 17.34], [6.69, 6.238, 22.546], [8.419, 0.674, 16.752], [6.693, 8.766, 22.736], [1.416, 0.206, 20.828], [10.195, 6.236, 22.542], [8.444, 7.65, 23.026], [6.694, 4.983, 24.13], [5.004, 8.771, 18.6], [3.159, 9.825, 18.716], [3.58, 6.75, 16.568], [8.431, 7.124, 20.874], [6.607, 6.295, 20.368], [1.448, 3.836, 24.552], [3.197, 6.238, 22.545], [4.949, 1.028, 24.504], [7.476, 4.888, 19.11], [8.447, 6.275, 24.496], [3.89, 3.608, 19.176], [8.89, 3.215, 19.029], [10.197, 3.512, 22.737], [4.946, 7.647, 23.027], [1.447, 2.398, 23.025], [10.197, 4.984, 24.125], [1.469, 7.261, 20.899], [6.757, 0.928, 20.451], [5.326, 2.907, 14.91], [4.945, 2.397, 23.029], [6.694, 0.989, 22.544], [10.037, -0.136, 17.232], [10.018, 4.094, 17.549], [1.77, 1.701, 12.604], [8.756, 0.306, 13.132], [10.337, 1.88, 14.552], [5.391, 5.516, 16.475], [7.363, 3.676, 16.861], [3.737, 3.728, 15.805], [1.487, 6.932, 16.438], [6.334, 0.394, 15.175], [1.29, 0.348, 16.603], [2.313, 2.464, 16.246], [10.15, 8.871, 15.971], [7.061, 1.904, 18.727], [5.434, 9.0, 13.546], [1.728, 5.056, 13.693], [10.325, 5.722, 16.784], [3.622, 7.235, 18.556], [0.517, 4.885, 15.166], [3.564, 0.548, 15.163], [1.701, 1.408, 14.505], [4.965, 9.684, 15.241], [4.971, 7.514, 20.857], [7.052, 5.478, 17.281], [1.248, 8.383, 14.975], [4.64, 2.6, 17.336], [8.137, 10.069, 20.542], [2.804, 1.872, 19.086]]}, "run_times": ["melt and quench of 2 cells with the learned potential PET-MAD, 64 runs (172 atoms): 2,169 to 5,211 s each on 4 vCPUs (AMD EPYC, Intel Xeon).", "r²SCAN relaxation, 128 runs (172 atoms): 123 to 933 s each on 16 vCPUs (AMD EPYC, Intel Xeon).", "HSE06 single point, 4 runs (172 atoms): 501 to 856 s each on 16 vCPUs (AMD EPYC, Intel Xeon)."]}